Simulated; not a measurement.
{"formula": "Cd3Tl2Sb3", "space_group": "C2/m", "property": "refractive index and optical absorption", "method": {"name": "r²SCAN+rVV10 by independent particles, moved to HSE06's gap, without excitons, local fields, phonons or spin–orbit coupling", "program": "dft", "known_error": "In our tests on 54 crystals with direct gaps over 1.2 eV, it missed the refractive index measured below the gap by 3% on average, while Abbe numbers were about a quarter too high, and absorption near the edge was often only half the measured."}, "notes": ["Local fields, which are strong in a molecule or a molecular ion, would lower the index most along its bonds, and can halve the birefringence. If p, d or f levels of Tl and Sb form a band edge, spin–orbit coupling mixes them, which can shrink the spread between polarisations.", "Coordinates of k are in the reciprocal axes of the conventional cell.", "The remaining notes are on the crystal's structure and ground state.", "The ground state's band edges weren't searched for again with spin–orbit coupling, so its gap with that may be too wide. The ground state's two gaps alone don't show whether spin–orbit coupling has inverted the bands.", "With spin–orbit coupling a gap in r²SCAN+rVV10 is usually too narrow, unless the bands are inverted, so it needn't be nearer the real one than the gap without."], "caution": "Some of these results are doubtful; see the notes after them.", "structure": {"cell": {"a": 17.326, "b": 4.898, "c": 11.945, "beta": 112.95}, "sites": [["Cd", "4i", 0.0542, 0, 0.2746], ["Cd", "4i", 0.366, 0, 0.3383], ["Cd", "4i", 0.3948, 0, 0.9283], ["Tl", "4i", 0.1791, 0, 0.891], ["Tl", "4i", 0.3111, 0, 0.6077], ["Sb", "4i", 0.0876, 0, 0.5299], ["Sb", "4i", 0.19, 0, 0.1862], ["Sb", "4i", 0.4661, 0, 0.186]], "relaxed_in": "r²SCAN+rVV10", "starting_structure": "a calculated one from the Materials Project"}, "values": {"refractive_index_at_long_wavelengths": 5.03, "electronic_permittivity": 25.3, "refractive_index_at_589_nm": 5.04, "refractive_index_at_589_nm_by_polarisation": {"along b": 4.95, "along c": 4.8, "perpendicular to the bc plane": 5.37}, "birefringence_at_long_wavelengths": 0.604, "birefringence_at_589_nm": 0.568, "abbe_number": null, "onset_of_direct_absorption_at_1_per_μm_eV": 0.64, "onset_above_band_gap_eV": 0.25, "onset_of_direct_absorption_at_10_per_μm_eV": 1.1, "direct_absorption_at_589_nm_per_μm": 62, "efficiency_of_an_ideal_solar_cell_0.5_μm_thick_by_direct_absorption_percent": 8.4}, "ground_state": {"method": "r²SCAN+rVV10", "program": "dft", "energy_above_hull_meV_per_atom": 0, "magnetic_order": "none"}, "notes_on_the_results": {"notes": ["Every transition is moved up by 0.19 eV, which makes the least direct gap 0.60 eV, as in HSE06. The band gap in HSE06 is 0.40 eV, and without phonons nothing is absorbed between the two.", "The transition across r²SCAN+rVV10's least direct gap, at a point near k = (0.14, 0, 0.13), is allowed: its Kane energy 2|p|²/m is 2.75 eV, as a mean over polarisations.", "Some polarisation reaches 1 per μm at 0.60 eV, and at 0.97 eV all of them do, a spread of 0.37 eV. The first polarisation lies along b and the last at 8° from a, 90° apart.", "Up to 8 eV, the mean ε₂, smoothed, has a peak of 32 at 2.6 eV.", "Light of 589 nm lies above the direct gap, so the index there is the real part of a complex one, which we haven't tested and which can change fast with the wavelength. The mean index doesn't rise from 656 nm to 486, where it is 5.09 and 4.54, so it has no Abbe number.", "Sunlight (AM1.5G) offers 67.0 mA/cm² above the band gap of 0.40 eV, of which a film 500 nm thick on a mirror, with no reflection at its front, absorbs 60.7 by direct transitions. With only the radiative loss of a perfect absorber with that gap, a film's efficiency would be 8.4%.", "Spin–orbit coupling, which is left out, narrows the least direct gap by 0.17 eV, and may move the onsets by as much. A solar cell's efficiency could be far from this one.", "Spin–orbit coupling may invert these bands, which would make this spectrum's edge false.", "The onsets share the error of HSE06's gap. In our tests on 27 semiconductors to which it gave under 1 eV, HSE06 missed the measured gap by 0.2 eV on average.", "The remaining notes are on the crystal's structure and ground state.", "In r²SCAN+rVV10, a gap as narrow as this crystal's is often half the real one, or less."]}, "run_times": {"this_property": ["HSE06 single point with band energies, 4 runs (16 atoms, 36 k-points): from 45 s (bands at 10 k-points) to 57 s (bands at 11 k-points) on 32 vCPUs (AMD EPYC), summing to 3.3 min.", "r²SCAN+rVV10 single point with independent-particle optics, 2 runs (16 atoms, 81 k-points): 28 s (1 k-point for the optics, 21 empty bands) and 17 min (83 empty bands) on 16 vCPUs (AMD EPYC).", "Together these used 6.4 vCPU-hours."]}}